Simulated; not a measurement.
{"property": "binding energies and charge levels of a defect pair", "host": "monoclinic HfO₂", "formula": "HfO2", "space_group": "P2_1/c", "defect": "F on a site of O next to Nb on a site of Hf", "symbol": "F_O–Nb_Hf", "method": "The defects' values and the gaps are calculated by DFT, and not measured. The main ones are the hybrid HSE06's, with PBE0's and r²SCAN's beside them where those were obtained. The program is the DFT code, a plane-wave PAW code, at 420 eV, with one mean-value k-point in each supercell. In every functional the cell is held at r²SCAN's lattice, and the host's sites and the distances between them are r²SCAN's. At each charge r²SCAN relaxed many starts in the small cell (sites, bonds made or broken, spins and random moves), and the best of those in the main cell. HSE06 then relaxed the best few at the charges that might be stable, with further starts where a carrier might settle on one atom. PBE0, whose gap is wider, relaxed HSE06's lowest states again. Charged cells have Kumagai and Oba's correction (Phys. Rev. B 89, 195205), by our own code, with the static permittivity. Band edges are the perfect crystal's in the same functional, a hybrid's from a coarse mesh plus r²SCAN's change to a fine one, and they aren't shifted to the measured gap. As a check of the size, r²SCAN's lowest structures were relaxed again in the large cell. There is no spin–orbit coupling, dispersion term or vibrational energy. Each run's spin is collinear and fixed. Open shells with no net spin were tried only on dangling bonds in a covalent crystal, or where some moments had turned over by themselves. Holes on separate anions were mostly tried only with parallel spins, so their net spin is undecided.", "known_error": "Against 60 measured levels of pairs, most of them in Si and none a deep one in an oxide, this method's HSE06 missed by 0.09 eV on average and by at most 0.42, so close levels or spins may be in the wrong order, and 14 of the 60 came out metastable or at or beyond a band's edge. Against 18 measured binding energies HSE06 missed by 0.21 eV on average and by at most 0.74, nearly always binding too strongly. Other functionals' values weren't checked against measurements. Levels in wide-gap oxides and nitrides are probably less sure, since they move with the share of exact exchange. The large cell moved about 95% of r²SCAN's levels and bindings by 0.09 eV or less, though it tends to move a layered host's further. Searching 61 defects again, with three times the random moves, found a lower state in HSE06 for 5 of them, by 0.2 to 0.5 eV, and at 7 of 183 stable charges.", "definitions": "The two parts are nearest neighbours of their kinds of site, and an interstitial lies beside its partner or on an atom beside it. A binding energy is the separate parts' energy less the pair's, so it's positive where they attract. At a fixed charge the parts share it in the cheapest way that their counted states allow, which may leave a hole (h⁺) or an electron (e⁻) to the crystal. At a given Fermi level each has its own stable charge, and electrons come and go at that level. A neutral defect is the lowest of its neutral state and its charged ones with their carriers given to the crystal, at the band's edge or self-trapped. Each charge has the lowest sites, shape and spin that were found for it, so a level may join states on unlike sites. Levels are thermodynamic. Stable charges, structures and unlabelled values are HSE06's. A level at or just beyond an edge is of a localised state, and may lie inside the real gap, above all where HSE06's is too narrow. Another functional's values are for the same charges, from its own valence band, and may lie outside its own gap. They're left out where no such state was obtained in it, or its lowest isn't counted. A state isn't counted if a carrier has over 30% of its weight spread on the far half of the atoms, so shallow, hydrogen-like levels are missing, and such a donor or acceptor shows as charged across the gap. Nor is one in which the host breaks down at an extreme charge, by joining its anions with more holes than the parts bring or by further atoms leaving their sites, though most that have a milder charge's shape do count, as do most pairs with v_O at +2. Such states weren't searched in full. A state's energy is its cell's less the perfect cell's, with its electrons exchanged at the valence band's top and no reservoir for its atoms. Its nearest atoms are in Å from its middle. An atom's moment is the spin in its share of the cell, which can be a neighbour's dangling bond's. A small v is a vacancy.", "notes_with_values_in_HSE06_unless_they_name_another_method": ["Some of these results are doubtful; see the notes after them."], "band_gap_eV": {"HSE06": 5.69, "PBE0": 6.45, "r2SCAN": 4.59}, "binding_energies": {"at_fixed_charge": [{"reaction": "F_O(+1) + Nb_Hf(+1) → F_O–Nb_Hf(+2)", "binding_eV": {"HSE06": -0.34, "PBE0": -0.34, "r2SCAN": -0.32, "r2SCAN_in_the_large_cell": -0.34}}, {"reaction": "F_O(+1) + Nb_Hf(0) → F_O–Nb_Hf(+1)", "binding_eV": {"HSE06": 0.02, "PBE0": 0.02, "r2SCAN": 0.02, "r2SCAN_in_the_large_cell": 0.02}}, {"reaction": "F_O(+1) + Nb_Hf(-1) → F_O–Nb_Hf(0)", "binding_eV": {"HSE06": 0.45, "PBE0": 0.45, "r2SCAN": 0.42, "r2SCAN_in_the_large_cell": 0.42}}, {"reaction": "F_O(-1) + Nb_Hf(-1) + e⁻ → F_O–Nb_Hf(-3)", "binding_eV": {"HSE06": 0.58}}], "by_fermi_level_in_HSE06": [{"fermi_level": "the host's own trapped hole's", "reaction": "F_O(+1) + Nb_Hf(+1) → F_O–Nb_Hf(+2)", "binding_eV": {"HSE06": -0.34}}, {"fermi_level": "mid-gap", "reaction": "F_O(+1) + Nb_Hf(+1) → F_O–Nb_Hf(+2)", "binding_eV": {"HSE06": -0.34}}, {"fermi_level": "the conduction band's bottom", "reaction": "F_O(-1) + Nb_Hf(-1) + e⁻ → F_O–Nb_Hf(-3)", "binding_eV": {"HSE06": 0.58}}], "between_neutral_defects_in_HSE06": {"binding_eV": {"HSE06": 1.46}, "with_their_carriers_in_the_crystal": []}, "further_apart_in_r2SCAN": {"charge": 2, "about": "Some pairings beyond nearest neighbours, on the nearest pair's kinds of site, each relaxed once at its spin, with no search. A negative energy means that it's bound more strongly.", "pairings": [{"sites_apart_Å": 3.57, "energy_above_the_nearest_pair_eV": {"r2SCAN": -0.17}}, {"sites_apart_Å": 3.73, "energy_above_the_nearest_pair_eV": {"r2SCAN": -0.16}}, {"sites_apart_Å": 3.92, "energy_above_the_nearest_pair_eV": {"r2SCAN": -0.12}}, {"sites_apart_Å": 4.28, "energy_above_the_nearest_pair_eV": {"r2SCAN": -0.19}}, {"sites_apart_Å": 4.52, "energy_above_the_nearest_pair_eV": {"r2SCAN": -0.16}}, {"sites_apart_Å": 4.77, "energy_above_the_nearest_pair_eV": {"r2SCAN": -0.17}}, {"sites_apart_Å": 4.87, "energy_above_the_nearest_pair_eV": {"r2SCAN": -0.19}}, {"sites_apart_Å": 4.98, "energy_above_the_nearest_pair_eV": {"r2SCAN": -0.18}}]}}, "stable_charges_in_HSE06": [2, 1, 0, -3], "charge_transition_levels": [{"transition": "(+2/+1)", "above_valence_band_eV": {"HSE06": 3.39, "PBE0": 3.77, "r2SCAN": 2.81, "r2SCAN_in_the_large_cell": 2.79}, "below_conduction_band_in_HSE06_eV": 2.3}, {"transition": "(+1/0)", "above_valence_band_eV": {"HSE06": 4.09, "PBE0": 4.48, "r2SCAN": 3.36, "r2SCAN_in_the_large_cell": 3.36}, "below_conduction_band_in_HSE06_eV": 1.6}, {"transition": "(0/-3)", "above_valence_band_eV": {"HSE06": 5.57, "PBE0": 5.97, "r2SCAN": 4.72, "r2SCAN_in_the_large_cell": 4.73}, "below_conduction_band_in_HSE06_eV": 0.11}], "levels_of_metastable_charges_between": [{"transition": "(0/-1)", "above_valence_band_eV": {"HSE06": 5.63, "r2SCAN": 4.72}, "below_conduction_band_in_HSE06_eV": 0.06}, {"transition": "(-1/-2)", "above_valence_band_eV": {"HSE06": 5.61, "r2SCAN": 4.82}, "below_conduction_band_in_HSE06_eV": 0.08}, {"transition": "(-2/-3)", "above_valence_band_eV": {"HSE06": 5.49, "r2SCAN": 4.61}, "below_conduction_band_in_HSE06_eV": 0.2}], "parts_alone": {"F_O": {"stable_charges_in_HSE06": [1, 0, -1], "charge_transition_levels": [{"transition": "(+1/0)", "above_valence_band_eV": {"HSE06": 5.53, "PBE0": 5.93}, "below_conduction_band_in_HSE06_eV": 0.16}, {"transition": "(0/-1)", "above_valence_band_eV": {"HSE06": 5.65, "PBE0": 6.05}, "below_conduction_band_in_HSE06_eV": 0.04}]}, "Nb_Hf": {"stable_charges_in_HSE06": [1, 0, -1], "charge_transition_levels": [{"transition": "(+1/0)", "above_valence_band_eV": {"HSE06": 3.75, "PBE0": 4.13, "r2SCAN": 3.15, "r2SCAN_in_the_large_cell": 3.15}, "below_conduction_band_in_HSE06_eV": 1.94}, {"transition": "(0/-1)", "above_valence_band_eV": {"HSE06": 4.51, "PBE0": 4.9, "r2SCAN": 3.76, "r2SCAN_in_the_large_cell": 3.76}, "below_conduction_band_in_HSE06_eV": 1.17}]}}, "states": [{"method": "HSE06", "charge": 2, "stable_for_fermi_levels_eV": [0.0, 3.39], "net_spin_μB": 0, "structure": "One F lies on a 3-fold site of O, with 2 Hf at 2.13 to 2.18 Å, 1 Nb at 2.31 Å and 5 O at 2.43 to 2.76 Å. One Nb lies on a 7-fold site of Hf, with 6 O at 1.92 to 2.16 Å and 1 F at 2.31 Å. Those two atoms are 2.31 Å apart.", "energy_eV": {"HSE06": 10922.948}, "of_which_Kumagai_Oba_correction_eV": 0.204, "nearest_atoms": ["F 0.41 -0.36 1.02", "Nb -0.41 0.36 -1.02", "O 0.73 -1.10 -1.56", "O 1.22 1.34 -0.63", "O -0.99 1.72 -2.29", "O -1.76 -0.77 0.02", "Hf 2.19 0.79 1.28", "O -1.50 -0.69 -2.55", "O -1.40 1.80 0.26", "Hf -0.87 -1.96 1.75", "O -0.06 -1.18 3.54", "O 0.90 -2.91 1.96", "O 0.91 2.20 1.97", "O 2.73 -0.71 2.66", "O 3.13 -0.78 0.05"], "next_state_found": {"method": "HSE06", "higher_by_eV": {"HSE06": 0.04}, "net_spin_μB": 0, "structure": "One F lies on a 3-fold site of O, with 1 Nb at 2.14 Å, 2 Hf at 2.22 to 2.29 Å and 8 O at 2.47 to 2.83 Å. One Nb lies on a 7-fold site of Hf, with 6 O at 1.91 to 2.18 Å and 1 F at 2.14 Å. Those two atoms are 2.14 Å apart."}}, {"method": "HSE06", "charge": 1, "stable_for_fermi_levels_eV": [3.39, 4.09], "net_spin_μB": 1, "structure": "One F lies on a 3-fold site of O, with 2 Hf at 2.13 to 2.25 Å, 1 Nb at 2.22 Å and 5 O at 2.48 to 2.75 Å. One Nb lies on a 7-fold site of Hf, with 6 O at 1.99 to 2.20 Å and 1 F at 2.22 Å. Those two atoms are 2.22 Å apart. Its largest moments, in μB, are 0.77 on Nb.", "energy_eV": {"HSE06": 10926.339}, "of_which_Kumagai_Oba_correction_eV": 0.017, "nearest_atoms": ["F 0.67 0.80 -0.39", "Nb -0.67 -0.80 0.39", "O 1.09 -1.71 0.57", "O -1.66 -2.23 1.51", "O 0.16 0.00 2.13", "O -1.27 -2.17 -1.08", "Hf 2.43 1.97 -0.11", "O -2.18 0.40 1.31", "O -1.61 0.33 -1.26", "Hf -0.17 1.51 -2.35", "O 1.56 2.55 -1.97", "O 1.02 -0.01 -2.99", "O 1.13 3.36 0.61", "O 2.96 0.46 1.28", "O 3.39 0.38 -1.32", "O -1.21 3.00 -1.09"], "next_state_found": {"method": "HSE06", "higher_by_eV": {"HSE06": 0.04}, "net_spin_μB": 1, "structure": "One F lies on a 3-fold site of O, with 1 Nb at 2.14 Å, 2 Hf at 2.18 to 2.28 Å and 7 O at 2.48 to 2.83 Å. One Nb lies on a 7-fold site of Hf, with 6 O at 2.01 to 2.22 Å and 1 F at 2.14 Å. Those two atoms are 2.14 Å apart. Its largest moments, in μB, are 0.76 on Nb."}}, {"method": "HSE06", "charge": 0, "stable_for_fermi_levels_eV": [4.09, 5.57], "net_spin_μB": 2, "structure": "One F lies on a 3-fold site of O, with 2 Hf at 2.12 to 2.23 Å, 1 Nb at 2.21 Å and 3 O at 2.50 to 2.74 Å. One Nb lies on a 7-fold site of Hf, with 6 O at 2.09 to 2.27 Å and 1 F at 2.21 Å. Those two atoms are 2.21 Å apart. Its largest moments, in μB, are 1.49 on Nb.", "energy_eV": {"HSE06": 10930.428}, "of_which_Kumagai_Oba_correction_eV": 0, "nearest_atoms": ["F 0.67 0.79 -0.40", "Nb -0.67 -0.79 0.40", "O 1.13 -1.82 0.62", "O 0.17 -0.02 2.19", "Hf 2.43 1.93 -0.10", "O -1.70 -2.31 1.55", "O -1.25 -2.25 -1.13", "O -2.24 0.41 1.37", "Hf -0.18 1.47 -2.35", "O -1.66 0.34 -1.30", "O 1.56 2.52 -1.97", "O 1.02 -0.05 -2.98", "O 1.14 3.33 0.62", "O 2.97 0.42 1.29", "O 3.39 0.34 -1.31", "O -1.20 2.97 -1.09"], "next_state_found": {"method": "HSE06", "higher_by_eV": {"HSE06": 0.22}, "net_spin_μB": 2, "structure": "One F lies on a 3-fold site of O, with 2 Hf at 2.15 to 2.17 Å, 1 Nb at 2.27 Å and 5 O at 2.54 to 2.76 Å. One Nb lies on a 7-fold site of Hf, with 6 O at 2.10 to 2.25 Å and 1 F at 2.27 Å. Those two atoms are 2.27 Å apart. Its largest moments, in μB, are 1.49 on Nb."}}, {"method": "HSE06", "charge": -1, "stable_for_fermi_levels_eV": null, "net_spin_μB": 1, "structure": "One F lies on a 3-fold site of O, with 2 Hf at 2.10 to 2.23 Å, 1 Nb at 2.24 Å and 3 O at 2.49 to 2.70 Å. One Nb lies on a 7-fold site of Hf, with 6 O at 2.10 to 2.27 Å and 1 F at 2.24 Å. Those two atoms are 2.24 Å apart. Its largest moments, in μB, are 0.95 on Nb.", "energy_eV": {"HSE06": 10936.054}, "of_which_Kumagai_Oba_correction_eV": 0.161}, {"method": "HSE06", "charge": -2, "stable_for_fermi_levels_eV": null, "net_spin_μB": 2, "structure": "One F lies between the sites, with 3 Hf at 2.08 to 2.45 Å and 6 O at 2.38 to 2.68 Å. One Nb lies on a 7-fold site of Hf, with 6 O at 2.12 to 2.27 Å. A 4-fold site of O is empty, 1.42 Å from the F and 2.03 Å from the Nb. Those two atoms are 3.45 Å apart. Its largest moments, in μB, are 1.38 on Nb.", "energy_eV": {"HSE06": 10941.662}, "of_which_Kumagai_Oba_correction_eV": 0.494}, {"method": "HSE06", "charge": -3, "stable_for_fermi_levels_eV": [5.57, 5.69], "net_spin_μB": 1, "structure": "One F lies between the sites, with 3 Hf at 2.09 to 2.36 Å and 6 O at 2.37 to 2.67 Å. One Nb lies on a 7-fold site of Hf, with 6 O at 2.07 to 2.37 Å. A 4-fold site of O is empty, 1.47 Å from the F and 1.88 Å from the Nb. Those two atoms are 3.35 Å apart. Its largest moments, in μB, are 0.77 on Nb.", "energy_eV": {"HSE06": 10947.152}, "of_which_Kumagai_Oba_correction_eV": 1.002, "nearest_atoms": ["F 1.17 0.89 -0.66", "Nb -1.28 -0.94 0.72", "Hf 0.66 1.43 1.29", "Hf -0.96 1.03 -1.53", "O -2.34 -0.33 -0.96", "Hf 1.14 -1.41 -1.21", "O -2.69 0.45 1.67", "O -0.37 -2.70 -0.27", "O -0.30 -0.01 2.56", "O -3.20 -2.19 0.59", "O -0.76 -2.57 2.35", "O 0.57 -0.04 -2.75", "O 3.07 -0.54 -1.06", "O -0.43 2.69 -0.29", "O 2.52 2.33 -2.12", "O 1.92 3.05 0.63", "O 2.47 0.40 1.62", "Hf 1.21 3.65 -1.25", "O 1.98 -2.16 0.62"], "next_state_found": {"method": "HSE06", "higher_by_eV": {"HSE06": 0.36}, "net_spin_μB": 1, "structure": "One F lies between the sites, with 2 Hf at 2.14 to 2.22 Å, 1 Nb at 2.16 Å and 6 O at 2.35 to 2.74 Å. One Nb lies 0.68 Å from a 7-fold site of Hf, with 4 O at 2.14 to 2.28 Å and 1 F at 2.16 Å. A 3-fold site of O is empty, 1.57 Å from the F and 1.38 Å from the Nb. Those two atoms are 2.16 Å apart. Its largest moments, in μB, are 0.86 on Nb."}}, {"method": "HSE06", "charge": -4, "stable_for_fermi_levels_eV": null, "net_spin_μB": 0, "structure": "One F lies between the sites, with 4 Hf at 2.10 to 2.72 Å and 5 O at 2.35 to 2.59 Å. One Nb lies 0.38 Å from a 7-fold site of Hf, with 6 O at 2.07 to 2.43 Å. A 4-fold site of O is empty, 1.52 Å from the F and 1.79 Å from the Nb. Those two atoms are 3.31 Å apart.", "energy_eV": {"HSE06": 10952.932}, "of_which_Kumagai_Oba_correction_eV": 1.685}, {"method": "HSE06", "charge": -5, "stable_for_fermi_levels_eV": null, "net_spin_μB": 1, "structure": "One Nb lies between the sites, with 3 O at 2.11 to 2.23 Å, 1 F at 2.24 Å and 1 Hf at 2.81 Å. One F lies between the sites, with 2 Hf at 2.20 to 2.25 Å, 1 Nb at 2.24 Å and 6 O at 2.40 to 2.73 Å. A 7-fold site of Hf is empty, 1.04 Å from the Nb and 2.56 Å from the F. A 3-fold site of O is empty, 1.31 Å from the Nb and 1.51 Å from the F. The two empty sites are 2.05 Å apart. Those two atoms are 2.24 Å apart. Its largest moments, in μB, are 0.89 on Nb.", "energy_eV": {"HSE06": 10959.509}, "of_which_Kumagai_Oba_correction_eV": 2.334}, {"method": "HSE06", "charge": -6, "stable_for_fermi_levels_eV": null, "net_spin_μB": 0, "structure": "One Nb lies between the sites, with 3 O at 2.12 to 2.26 Å, 1 F at 2.30 Å and 1 Hf at 2.80 Å. One F lies between the sites, with 2 Hf at 2.21 to 2.23 Å, 1 Nb at 2.30 Å and 6 O at 2.38 to 2.77 Å. A 7-fold site of Hf is empty, 1.15 Å from the Nb and 2.56 Å from the F. A 3-fold site of O is empty, 1.32 Å from the Nb and 1.52 Å from the F. The two empty sites are 2.05 Å apart. Those two atoms are 2.30 Å apart.", "energy_eV": {"HSE06": 10965.669}, "of_which_Kumagai_Oba_correction_eV": 3.26}], "search": {"charges_tried": [-6, -5, -4, -3, -2, -1, 0, 1, 2, 3], "r2SCAN_relaxations_in_the_small_cell": 591, "r2SCAN_relaxations_in_the_main_cell": 64, "HSE06_relaxations": 31}, "host_crystal": {"lattice": "relaxed in r²SCAN", "primitive_cell_Å": ["5.1140 0.0000 -0.0063", "0.0000 5.1815 0.0000", "-0.8642 0.0000 5.2243"], "atoms_Å": ["Hf 0.8923 0.2168 1.5230", "Hf 3.3574 4.9648 3.6950", "Hf 3.7896 2.8075 1.0828", "Hf 0.4602 2.3740 4.1351", "O -0.1845 3.8465 2.7241", "O 4.4343 1.3350 2.4938", "O 4.0022 1.2557 5.1060", "O 0.2476 3.9258 0.1120", "O 1.6318 0.8613 3.4243", "O 2.6180 4.3202 1.7937", "O 2.1859 3.4521 4.4058", "O 2.0639 1.7294 0.8121"], "static_permittivity_in_r2SCAN_xx_yy_zz": [19.8, 18.3, 15.0], "supercells": {"small": {"atoms": 96, "nearest_image_Å": 10.6}, "main": {"atoms": 144, "nearest_image_Å": 12.4, "matrix": [[-1, 2, -1], [1, 2, 1], [2, -1, -1]], "k_point": [0.23, -0.23, -0.208]}, "large": {"atoms": 288, "nearest_image_Å": 15.9}}}, "notes_on_the_results": {"notes_with_values_in_HSE06_unless_they_name_another_method": ["F_O–Nb_Hf(-3) has more electrons than such parts usually hold, near the conduction band, so some may be the host's own.", "As the cell gives it, F_O would also take the charge -2 within 0.3 eV of the conduction band. That isn't counted, as those electrons may be the host's own, and so may those of any level as near to that band.", "In HSE06 the host traps a hole by itself, 0.10 eV from the band's edge, so a further one that a defect holds no more than 0.05 eV deeper isn't counted."]}, "run_times": ["search of many r²SCAN relaxations, four at a time, in the small cell, 14 runs (96 atoms): 1,584 to 7,944 s each on 16 vCPUs (AMD EPYC, Intel Xeon).", "r²SCAN relaxation, in the main cell, 73 runs: 79 to 656 s each on 8 vCPUs (AMD EPYC, Intel Xeon).", "HSE06 band edges, in the primitive cell (12 atoms): 17 s on 32 vCPUs (AMD EPYC).", "r²SCAN band edges, in the primitive cell, 2 runs (12 atoms): 8 to 42 s each on 32 vCPUs (AMD EPYC).", "HSE06 relaxation, in the main cell, 32 runs: 7 to 29 s each on one H100.", "r²SCAN relaxation, in the large cell: 94 s on 32 vCPUs (AMD EPYC).", "r²SCAN relaxation, in the large cell, 5 runs: 8 to 14 s each on one H100.", "PBE0 relaxation, in the main cell, 6 runs: 6 to 12 s each on one H100.", "PBE0 band edges, in the primitive cell (12 atoms): 15 s on 32 vCPUs (AMD EPYC)."]}